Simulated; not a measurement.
{"step": "Sc(acac)3* → Sc(acac)2* + acac*", "covered_by": "Al*, 31 in the cell, or 15.3 a nm²", "abbreviations": {"acac": "acetylacetonate, C5H7O2"}, "face": "Al₃Sc(111)", "about": "Part of a network of reactions for the thermal atomic layer deposition of Al3Sc on itself. The slab was cut from the crystal at rev-vdW-DF2's lattice (a = 4.094 Å), and is 7.3 Å thick, with its lowest 50% of atoms held and Al and Sc outermost. In rev-vdW-DF2 it had the lowest surface energy of 9 endings of 5 low-index faces that aren't polar, each in its smallest cell, at chemical potentials midway between those of the film's equilibria with its two neighbouring solids. In rev-vdW-DF2's tests of this slab with Cl, CO and an adatom, a finer k-mesh than the energies' moved an energy of adsorption by up to 0.03 eV (2.3%), a wider cell (where the site was the same) by 0.04 eV (2.8%), and more held layers by 0.11 eV (7.6%), where the percentages are of those energies' mean size.", "method": "Plane-wave PAW DFT in our DFT code. rev-vdW-DF2 made the structures and vibrations, from starts that learned potentials proposed, and r²SCAN+rVV10, optB88-vdW and RPBE are single points on those structures. optB88-vdW is close kin to rev-vdW-DF2, so their agreement shows little. RPBE has no dispersion, so it binds large fragments too weakly, to the slab and to each other. A star marks what is adsorbed. Energies are electronic, with no zero-point energy unless they say so. PET-MAD ran with D3 dispersion. The slab is Al84Sc28, with its lowest 56 atoms held, in a cell of 2.03 nm² by 30 Å, with a dipole correction. Its k-mesh is 2×2 shifted for structures and 2×2 shifted for energies, which are extrapolated from a Gaussian smearing of 0.2 eV. Each energy had a search for lower electronic states. rev-vdW-DF2's also tested for a magnet, and the other methods have spin only where it found one. In a bond or a structure the slab's atoms are marked (s) and the layer's (l), and z is from the slab's highest atom under the layer alone. Atoms count as bonded within 1.22 times the sum of their covalent radii plus 0.1 Å, and hollows of different stacking aren't told apart. Wavenumbers are with the slab held still, so by the reduced mass the stretch of a bond to one of its atoms is too low, by up to about half where that atom is much the lighter. The layer is held still too, so the stretch of a heavy atom's bond to one of its light atoms can be several times too low. The layer serves as the surface. Its atoms stay near their places in the lowest arrangement found in which all touch the slab, and none of the slab's moves by over about 1.8 Å. Each energy is taken against that layer alone. Whatever the equation names is added to the whole layer. Whether such a layer would form, or last at a process's temperature, isn't tested here. Each reactant and product is at its lowest found, in a cell of its own with the whole layer. But Sc(acac)3* was sought by landing the free molecule, so a lower form may lie behind a barrier. A path may pass through such a form, and the values still count from the given one.", "the_layer_alone_in_rev-vdW-DF2": {"copies_by_their_bonds": {"Al to 2 Al and 1 Sc": 12, "Al to 2 Al": 6, "Al to 1 Al": 6, "Al to 1 Al and 1 Sc": 6, "Al to 1 Sc": 1}, "contacts_of_bonding_length_between_copies": {"Al–Al": 93}}, "search": "The learned potential PET-MAD began 64 scans, and refined the lowest. Another search began from a low pose of Sc(acac)3* that DFT had relaxed. DFT tried only the lowest few paths, and a lower one may exist. Moves between sites are taken to be faster than the step.", "known_errors": ["Against 15 barriers of small molecules on Ru, Rh, Ir and NiAl, derived from measurements (three are those of functionals that match molecular beams, one of them RPBE), the mean absolute error was 0.41 eV (46% of the mean size) in rev-vdW-DF2, 0.50 (55%) in r²SCAN+rVV10, 0.35 (39%) in optB88-vdW and 0.16 (18%) in RPBE. On average rev-vdW-DF2 put the 7 from the gas 0.56 eV (77%) too low, the 5 splittings on the surface 0.29 eV (31%) too low and the 3 recombinations 0.28 eV (22%) too high. In rev-vdW-DF2, 29 differences between them of over 0.2 eV (0.87 on average) were 58% off, and 86% had the right sign. So rev-vdW-DF2 missed our pass mark (0.2 eV and 25%, with differences under 50% off and 85% right in sign). RPBE met it. Trends between faces are barely tested. No measured case had a halogen, a precursor or a large ligand, or was on Mo or a silicide.", "In all 26 whole reactions that were checked against tabulated enthalpies (of metal halides, carbonyls and RuO₄), all four methods put the way from the gaseous precursor to the film too far uphill, by a mean 1.6 to 1.9 eV a molecule (47% to 57% of the mean size). Their spread doesn't show this error, and how it's shared among the steps is unknown.", "That check is of clean faces. Among spectators only two values were checked, water's binding among O on Ru and CO's barrier to burning among O on Rh (with 0.44 of a layer, against the measured 0.5), and the mean absolute error was 0.18 eV (20% of the mean size) in rev-vdW-DF2, 0.33 (37%) in r²SCAN+rVV10, 0.18 (21%) in optB88-vdW and 0.27 (30%) in RPBE. These are too few for a pass.", "A lower arrangement may exist. A fragment that is no step's reactant has seldom had such a start.", "Of 161 random states and tops on covered faces, a search twice as long from another seed found one lower by over 0.1 eV for 29 (18%), by 1.12 eV at most, and only a higher one for 25. It found one for 1 of the 2 that had none.", "In 14 random cases with no spin in the narrower cells, VASP's r²SCAN+rVV10 gave the saddles' heights over their two ends within 0.008 eV of this program's on average (1.0% of their mean size), and 0.04 eV at worst."], "outcome": "The top is a saddle that was converged on DFT's forces, with a negative curvature along its mode. DFT relaxations from its two sides gave the structures before and after it. Those could stop at 0.05 eV/Å, so either may be a shelf and no true minimum. It's the highest point of a path of several stages, not all of which DFT followed. The reactants are still whole on both sides of this saddle, so it only changes how they're bound. A further search went on from there towards the products, and its top lies 0.15 eV lower in rev-vdW-DF2, though that is no converged saddle.", "top_above_the_reactants_eV": {"covered": {"rev-vdW-DF2": 0.64, "r²SCAN+rVV10": 0.64, "optB88-vdW": 0.71}, "clean": {"rev-vdW-DF2": 0.54, "r²SCAN+rVV10": 0.72, "optB88-vdW": 0.58, "RPBE": 0.24}}, "top_above_the_free_molecule_eV": {"covered": {"rev-vdW-DF2": -1.45, "r²SCAN+rVV10": -1.4, "optB88-vdW": -1.77, "RPBE": 1.35, "range": "3.12 eV, 209% of their mean size (0.37 eV without RPBE)", "signs": "differ, but only by RPBE's"}, "clean": {"rev-vdW-DF2": -2.37, "r²SCAN+rVV10": -2.38, "optB88-vdW": -2.57, "RPBE": 0.96}}, "rise_of_the_top_from_the_clean_face_eV": {"rev-vdW-DF2": 0.92, "r²SCAN+rVV10": 0.98, "optB88-vdW": 0.8, "RPBE": 0.4, "range": "0.58 eV, 75% of their mean size (0.18 eV without RPBE)", "signs": "agree"}, "rates": {"about": "By transition-state theory, at kT/h over the highest in free energy of the top and the two sides, with no tunnelling, diffusion or count of equivalent paths. Where two fragments meet, a constant is per site, and is to be multiplied by both coverages. The adsorbate's atoms vibrate harmonically on a rigid slab, with imaginary modes and those under 50 cm⁻¹ raised to that, which understates the entropy of what is loosely bound. They leave out the layer's own vibrations and the entropy of its arrangements. The products apart have no energy here, so no rise to them is counted.", "°C": [200, 300, 400], "forward": {"rev-vdW-DF2_zero_point_change_to_the_top_eV": -0.06, "rev-vdW-DF2_prefactor_over_the_top_at_300_°C_per_s": "3.6e+13", "log10_rate_constant_per_s": {"rev-vdW-DF2": [7.3, 8.5, 9.3], "r²SCAN+rVV10": [7.3, 8.4, 9.2], "optB88-vdW": [6.6, 7.9, 8.8], "RPBE": [4.7, 6.3, 7.5], "range": [2.6, 2.2, 1.8], "range_without_RPBE": [0.7, 0.6, 0.5]}}, "from_the_gas": {"about": "Of an ideal gas that is trapped at every collision, and then either leaves or takes this step, on 15 sites a nm².", "collisions_per_site_and_s_at_10_Pa": [4400.0, 4000.0, 3700.0], "log10_chance_per_collision": {"rev-vdW-DF2": [0.0, 0.0, 0.0], "r²SCAN+rVV10": [0.0, 0.0, 0.0], "optB88-vdW": [0.0, 0.0, 0.0], "RPBE": [-21.7, -19.2, -17.4], "range": [21.7, 19.2, 17.4], "range_without_RPBE": [0.0, 0.0, 0.0]}}}, "in_rev-vdW-DF2": {"apart": {"Sc(acac)3*": "Sc to 2 Al; O to 1 Al (×3); C to 1 Al"}, "along_the_path": {"before": {"eV_against_the_top_on_the_structures_mesh": -0.16, "parting_Sc1–O43_Å": 2.13, "bonded": "Sc to 3 Al; O to 1 Al (×3)"}, "top": {"eV_against_the_top_on_the_structures_mesh": 0.0, "parting_Sc1–O43_Å": 2.19, "bonded": "Sc to 4 Al; O to 1 Al (×3)"}, "after": {"eV_against_the_top_on_the_structures_mesh": -0.17, "parting_Sc1–O43_Å": 2.36, "bonded": "Sc to 4 Al; O to 1 Al (×4)"}}, "at_the_top": {"bonds_to_the_slab_Å": {"Sc1–Al(l)": [2.96, 3.17, 3.28, 3.38], "O15–Al(l)": [1.88], "O29–Al(l)": [1.95], "O35–Al(l)": [1.88]}, "own_bonds_Å": {"C2–C6": 1.5, "Sc1–O7": 2.03, "C6–O7": 1.28, "C6–C8": 1.41, "C8–C10": 1.39, "C10–C11": 1.49, "Sc1–O15": 2.3, "C10–O15": 1.32, "C16–C20": 1.5, "Sc1–O21": 2.17, "C20–O21": 1.27, "C20–C22": 1.43, "C22–C24": 1.38, "C24–C25": 1.49, "Sc1–O29": 2.23, "C24–O29": 1.35, "C30–C34": 1.49, "Sc1–O35": 2.44, "C34–O35": 1.33, "C34–C36": 1.39, "C36–C38": 1.41, "C38–C39": 1.5, "Sc1–O43": 2.19, "C38–O43": 1.3}, "bader_charge_e": -1.21, "bader_charges_e": {"Sc1": 1.91, "C2": 0.02, "C6": 0.75, "O7": -1.17, "C8": -0.04, "C10": 0.64, "C11": 0.0, "O15": -1.34, "C16": 0.0, "C20": 0.79, "O21": -1.18, "C22": -0.05, "C24": 0.57, "C25": 0.01, "O29": -1.34, "C30": 0.01, "C34": 0.63, "O35": -1.35, "C36": -0.03, "C38": 0.72, "C39": 0.01, "O43": -1.24}, "work_function_eV": {"the_layer_alone": 4.22, "with_it": 3.01}, "wavenumbers_cm-1": "51i 34 38 46 48 54 60 70 78 79 86 97 100 103 110 123 127 131 136 154 158 164 172 177 182 204 215 221 227 240 250 257 262 289 300 323 383 390 397 408 413 460 483 487 495 497 509 537 599 601 617 619 628 640 772 788 795 891 908 914 916 918 932 983 986 987 990 994 996 997 1001 1003 1004 1006 1009 1138 1151 1180 1227 1241 1255 1315 1326 1333 1337 1338 1339 1341 1345 1352 1356 1387 1399 1403 1405 1406 1408 1411 1418 1420 1423 1425 1442 1446 1470 1520 1525 1550 2874 2888 2891 2893 2910 2928 2941 2960 2961 2962 2980 2992 3035 3038 3040 3041 3041 3044 3096 3101 3102", "structure_Å": "Sc1 0.00 0.00 4.97; C2 0.29 -0.85 9.25; H3 -0.79 -0.98 9.44; H4 0.53 0.19 9.53; H5 0.86 -1.53 9.90; C6 0.57 -1.06 7.79; O7 -0.07 -0.30 6.98; C8 1.49 -2.06 7.39; H9 1.99 -2.61 8.19; C10 1.86 -2.42 6.10; C11 2.89 -3.47 5.86; H12 2.47 -4.29 5.24; H13 3.28 -3.89 6.79; H14 3.73 -3.05 5.27; O15 1.33 -1.87 5.02; C16 3.98 1.69 6.23; H17 4.56 1.71 5.29; H18 4.26 2.56 6.83; H19 4.25 0.75 6.75; C20 2.52 1.67 5.88; O21 2.04 0.60 5.39; C22 1.71 2.83 6.10; H23 2.07 3.61 6.76; C24 0.48 3.01 5.49; C25 -0.43 4.14 5.82; H26 -0.08 4.71 6.68; H27 -0.53 4.81 4.95; H28 -1.44 3.74 6.01; O29 0.06 2.18 4.52; C30 -2.56 -3.60 6.45; H31 -2.84 -4.23 5.58; H32 -3.35 -3.67 7.21; H33 -1.62 -4.02 6.84; C34 -2.34 -2.19 6.00; O35 -1.35 -2.03 5.13; C36 -3.13 -1.14 6.43; H37 -3.92 -1.36 7.14; C38 -3.03 0.18 5.95; C39 -4.03 1.22 6.35; H40 -3.51 2.07 6.83; H41 -4.79 0.83 7.04; H42 -4.52 1.63 5.45; O43 -2.11 0.57 5.11; Al(l) 1.50 -2.12 3.16; Al(l) -1.46 -2.41 3.29; Al(l) -0.33 -0.38 2.05; Al(l) 0.51 2.38 2.62"}}, "notes": ["Sc(acac)3* is bound differently on the clean face (Sc to 3 Al; C to 1 Sc (×2); O to 1 Al (×2); C to 1 Al and 1 Sc; C to 1 Al; O to 1 Al and 1 Sc; O to 1 Sc), so the two faces' values are of unlike states.", "Sc(acac)3* is taken as it lands from the gas, with no full bond from its Sc to the slab. A form with one may be much lower, and may be the one in which it lands on another face.", "The two faces' tops are bound in unlike ways, so their difference includes a change of path.", "In RPBE the reactant lies above the free molecule at this structure, so barriers and rates from that state mean little there."], "doubts": ["Some of these results are doubtful; see the notes after them."], "notes_on_the_results": {"doubts": ["Sc(acac)3* moves an atom of the slab or the layer by 0.9 Å, so it doesn't simply lie on the face as that was cut.", "In rev-vdW-DF2 1 of 4 starts of Sc(acac)3* didn't stay as they were. The lowest of those moved an atom of the surface by 1.9 Å, 0.44 eV below the given state, which may be short-lived.", "The top moves an atom of the slab or the layer by 0.85 Å, so it doesn't simply lie on the face as that was cut."]}, "run_times": ["a search for a fragment's layers with the learned potential PET-MAD (147 atoms): 6,110 s on 16 vCPUs (AMD EPYC).", "anneals by molecular dynamics, and relaxations with a learned potential, and not DFT, 2 runs (143 to 144 atoms): 109 to 143 s each on one shared H100.", "relaxations with a learned potential, and not DFT, 2 runs (143 to 144 atoms): 2 s each on one shared H100.", "rev-vdW-DF2 relaxation of a slab in our DFT code, 8 runs (143 to 144 atoms): 79 to 552 s each on 16 vCPUs (AMD EPYC, Intel Xeon).", "rev-vdW-DF2 single point on a slab in our DFT code, with a search for lower electronic states, 4 runs (143 to 186 atoms): 38 to 552 s each on 16 vCPUs (AMD EPYC, Intel Xeon).", "a search for a fragment's poses with the learned potential PET-MAD (186 atoms): 2,929 s on 16 vCPUs (Intel Xeon).", "a search for a step's saddles with the learned potential PET-MAD, 3 runs (186 atoms): 3,042 to 12,231 s each on 16 vCPUs (AMD EPYC, Intel Xeon).", "rev-vdW-DF2 search for a saddle and its ends in our DFT code, with the learned potential PET-MAD choosing the steps, 3 runs (186 atoms): 3,781 to 5,163 s each on 16 vCPUs (AMD EPYC, Intel Xeon).", "r²SCAN+rVV10 single point on a slab in our DFT code, with a search for lower electronic states, 2 runs (143 to 186 atoms): 131 to 207 s each on 16 vCPUs (AMD EPYC).", "optB88-vdW single point on a slab in our DFT code, with a search for lower electronic states, 2 runs (143 to 186 atoms): 61 to 146 s each on 16 vCPUs (AMD EPYC, Intel Xeon).", "RPBE single point on a slab in our DFT code, with a search for lower electronic states, 2 runs (143 to 186 atoms): 101 to 155 s each on 16 vCPUs (Intel Xeon).", "rev-vdW-DF2 relaxation of a held top in our DFT code, with the learned potential PET-MAD choosing the steps (186 atoms): 336 s on 16 vCPUs (Intel Xeon).", "rev-vdW-DF2 force constants of an adsorbate by finite differences in our DFT code, 8 runs (186 atoms): 1,174 to 3,967 s each on 16 vCPUs (AMD EPYC, Intel Xeon)."]}